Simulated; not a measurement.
{"series": "The ions of La(O)X, in the gas", "what_changes": "the ligand X", "about": "These values are gathered from the members' own records, and the series may have further members that aren't given here. A pair of members is compared in the methods that have both. The methods disagree on it if two put it in opposite orders, each by more than any stated margin, and it's otherwise too close to tell if one is within that margin. Signs are counted likewise. A percentage is null where the mean size is within the margin. Agreement between methods doesn't show that they're right.", "quantities": [{"quantity": "the vertical ionisation energy, in eV", "methods_and_checks": ["Single points in PySCF, in a triple-zeta basis with diffuse functions (quadruple zeta for CCSD(T)), on ωB97X-D3(BJ) structures, with a shared spin–orbit shift and, unless the value is vertical, zero-point energy. A member may never have been made. The check that follows covers only the members that are marked as within it. On 24 measured vertical ionisation energies of transition metals' compounds (d⁰ and d¹⁰ halides and oxides, metallocenes and two carbonyls), ωB97M-V is off by a mean of 0.22 eV (2.3%), which passes the limit of 5% that was set beforehand, as do its trends."], "members": [{"member": "LaOF (X = F)", "ωB97M-V": 8.81, "PBE0-D3(BJ)": 8.81, "r²SCAN-D4": 8.78, "B2GP-PLYP-D3(BJ)": 9.02, "CCSD(T)": 9.03}, {"member": "LaOCl (X = Cl)", "ωB97M-V": 9.11, "PBE0-D3(BJ)": 8.98, "r²SCAN-D4": 8.86, "B2GP-PLYP-D3(BJ)": 9.31, "CCSD(T)": 9.31}, {"member": "LaOBr (X = Br)", "ωB97M-V": 9.08, "PBE0-D3(BJ)": 8.85, "r²SCAN-D4": 8.7, "B2GP-PLYP-D3(BJ)": 9.28, "CCSD(T)": 9.25}, {"member": "LaO(OH) (X = OH, hydroxo)", "ωB97M-V": 8.4, "PBE0-D3(BJ)": 8.36, "r²SCAN-D4": 8.28, "B2GP-PLYP-D3(BJ)": 8.6, "CCSD(T)": 8.6}], "agreement": {"margin": 0.05, "all methods": {"on_each_member's_sign": {"agree": 4, "disagree": 0}, "on_each_pair's_order": {"agree": 4, "disagree": 1, "too_close_to_tell": 1}}, "PBE0-D3(BJ) against ωB97M-V": {"on_each_member's_sign": {"agree": 4, "disagree": 0}, "on_each_pair's_order": {"agree": 4, "disagree": 0, "too_close_to_tell": 2}, "mean_difference": -0.1, "mean_absolute_difference_as_percent_of_the_mean_size": 1.1, "mean_absolute_difference_in_changes_between_members_as_percent_of_their_mean_size": 32.5}, "r²SCAN-D4 against ωB97M-V": {"on_each_member's_sign": {"agree": 4, "disagree": 0}, "on_each_pair's_order": {"agree": 4, "disagree": 1, "too_close_to_tell": 1}, "mean_difference": -0.195, "mean_absolute_difference_as_percent_of_the_mean_size": 2.2, "mean_absolute_difference_in_changes_between_members_as_percent_of_their_mean_size": 49.2}, "B2GP-PLYP-D3(BJ) against ωB97M-V": {"on_each_member's_sign": {"agree": 4, "disagree": 0}, "on_each_pair's_order": {"agree": 5, "disagree": 0, "too_close_to_tell": 1}, "mean_difference": 0.202, "mean_absolute_difference_as_percent_of_the_mean_size": 2.3, "mean_absolute_difference_in_changes_between_members_as_percent_of_their_mean_size": 1.3}, "CCSD(T) against ωB97M-V": {"on_each_member's_sign": {"agree": 4, "disagree": 0}, "on_each_pair's_order": {"agree": 5, "disagree": 0, "too_close_to_tell": 1}, "mean_difference": 0.197, "mean_absolute_difference_as_percent_of_the_mean_size": 2.2, "mean_absolute_difference_in_changes_between_members_as_percent_of_their_mean_size": 6.2}}}, {"quantity": "the adiabatic ionisation energy, in eV", "methods_and_checks": ["Single points in PySCF, in a triple-zeta basis with diffuse functions (quadruple zeta for CCSD(T)), on ωB97X-D3(BJ) structures, with a shared spin–orbit shift and, unless the value is vertical, zero-point energy. A member may never have been made. Each ion has the lowest form that any start reached. Other isomers weren't searched for, and may lie lower. The check that follows covers only the members that are marked as within it. On 23 measured adiabatic ionisation energies of transition metals' compounds (small oxides, carbonyls, Cp compounds and three monofluorides), ωB97M-V is off by a mean of 0.22 eV (2.9%), which passes the limit of 5% that was set beforehand, as do its trends."], "members": [{"member": "LaOF (X = F)", "ωB97M-V": 8.44, "PBE0-D3(BJ)": 8.45, "r²SCAN-D4": 8.47, "B2GP-PLYP-D3(BJ)": 8.63, "CCSD(T)": 8.72}, {"member": "LaOCl (X = Cl)", "ωB97M-V": 8.87, "PBE0-D3(BJ)": 8.82, "r²SCAN-D4": 8.83, "B2GP-PLYP-D3(BJ)": 9.02, "CCSD(T)": 9.15}, {"member": "LaOBr (X = Br)", "note": "In r²SCAN-D4 the adiabatic ionisation energy is above the vertical one, by up to 0.14 eV in electronic energy, which a method's own lowest structures and states couldn't give. These are single points on ωB97X-D3(BJ)'s, so at least one of the two values is poor there.", "ωB97M-V": 8.93, "PBE0-D3(BJ)": 8.85, "r²SCAN-D4": 8.85, "B2GP-PLYP-D3(BJ)": 9.06, "CCSD(T)": 9.21}, {"member": "LaO(OH) (X = OH, hydroxo)", "ωB97M-V": 8.03, "PBE0-D3(BJ)": 8.03, "r²SCAN-D4": 8.06, "B2GP-PLYP-D3(BJ)": 8.22, "CCSD(T)": 8.3}], "agreement": {"margin": 0.05, "all methods": {"on_each_member's_sign": {"agree": 4, "disagree": 0}, "on_each_pair's_order": {"agree": 5, "disagree": 0, "too_close_to_tell": 1}}, "PBE0-D3(BJ) against ωB97M-V": {"on_each_member's_sign": {"agree": 4, "disagree": 0}, "on_each_pair's_order": {"agree": 5, "disagree": 0, "too_close_to_tell": 1}, "mean_difference": -0.03, "mean_absolute_difference_as_percent_of_the_mean_size": 0.4, "mean_absolute_difference_in_changes_between_members_as_percent_of_their_mean_size": 10.2}, "r²SCAN-D4 against ωB97M-V": {"on_each_member's_sign": {"agree": 4, "disagree": 0}, "on_each_pair's_order": {"agree": 5, "disagree": 0, "too_close_to_tell": 1}, "mean_difference": -0.015, "mean_absolute_difference_as_percent_of_the_mean_size": 0.5, "mean_absolute_difference_in_changes_between_members_as_percent_of_their_mean_size": 12.8}, "B2GP-PLYP-D3(BJ) against ωB97M-V": {"on_each_member's_sign": {"agree": 4, "disagree": 0}, "on_each_pair's_order": {"agree": 5, "disagree": 0, "too_close_to_tell": 1}, "mean_difference": 0.165, "mean_absolute_difference_as_percent_of_the_mean_size": 1.9, "mean_absolute_difference_in_changes_between_members_as_percent_of_their_mean_size": 7.0}, "CCSD(T) against ωB97M-V": {"on_each_member's_sign": {"agree": 4, "disagree": 0}, "on_each_pair's_order": {"agree": 6, "disagree": 0}, "mean_difference": 0.278, "mean_absolute_difference_as_percent_of_the_mean_size": 3.2, "mean_absolute_difference_in_changes_between_members_as_percent_of_their_mean_size": 1.0}}}, {"quantity": "the adiabatic electron affinity, in eV", "methods_and_checks": ["Single points in PySCF, in a triple-zeta basis with diffuse functions (quadruple zeta for CCSD(T)), on ωB97X-D3(BJ) structures, with a shared spin–orbit shift and, unless the value is vertical, zero-point energy. A member may never have been made. Each ion has the lowest form that any start reached. Other isomers weren't searched for, and may lie lower. The check that follows covers only the members that are marked as within it. On 36 measured adiabatic electron affinities of transition metals' compounds (mostly oxides and carbonyls, with only two halides), ωB97M-V is off by a mean of 0.20 eV (9.8%), which passes the limit of 12% that was set beforehand, as do its trends."], "members": [{"member": "LaOF (X = F)", "note": "In ωB97M-V the relaxed LaOF⁻ is 0.05 eV higher than at the neutral's structure, so it isn't that method's lowest form.", "ωB97M-V": 0.67, "PBE0-D3(BJ)": 0.81, "r²SCAN-D4": 0.77, "B2GP-PLYP-D3(BJ)": 0.8, "CCSD(T)": 0.79}, {"member": "LaOCl (X = Cl)", "ωB97M-V": 0.88, "PBE0-D3(BJ)": 1.0, "r²SCAN-D4": 0.97, "B2GP-PLYP-D3(BJ)": 1.0, "CCSD(T)": 1.0}, {"member": "LaOBr (X = Br)", "ωB97M-V": 0.94, "PBE0-D3(BJ)": 1.06, "r²SCAN-D4": 1.03, "B2GP-PLYP-D3(BJ)": 1.06, "CCSD(T)": 1.07}, {"member": "LaO(OH) (X = OH, hydroxo)", "ωB97M-V": 0.54, "PBE0-D3(BJ)": 0.67, "r²SCAN-D4": 0.64, "B2GP-PLYP-D3(BJ)": 0.66, "CCSD(T)": 0.66}], "agreement": {"margin": 0.05, "all methods": {"on_each_member's_sign": {"agree": 4, "disagree": 0}, "on_each_pair's_order": {"agree": 6, "disagree": 0}}, "PBE0-D3(BJ) against ωB97M-V": {"on_each_member's_sign": {"agree": 4, "disagree": 0}, "on_each_pair's_order": {"agree": 6, "disagree": 0}, "mean_difference": 0.128, "mean_absolute_difference_as_percent_of_the_mean_size": 16.8, "mean_absolute_difference_in_changes_between_members_as_percent_of_their_mean_size": 5.0}, "r²SCAN-D4 against ωB97M-V": {"on_each_member's_sign": {"agree": 4, "disagree": 0}, "on_each_pair's_order": {"agree": 6, "disagree": 0}, "mean_difference": 0.095, "mean_absolute_difference_as_percent_of_the_mean_size": 12.5, "mean_absolute_difference_in_changes_between_members_as_percent_of_their_mean_size": 2.8}, "B2GP-PLYP-D3(BJ) against ωB97M-V": {"on_each_member's_sign": {"agree": 4, "disagree": 0}, "on_each_pair's_order": {"agree": 6, "disagree": 0}, "mean_difference": 0.123, "mean_absolute_difference_as_percent_of_the_mean_size": 16.2, "mean_absolute_difference_in_changes_between_members_as_percent_of_their_mean_size": 2.1}, "CCSD(T) against ωB97M-V": {"on_each_member's_sign": {"agree": 4, "disagree": 0}, "on_each_pair's_order": {"agree": 6, "disagree": 0}, "mean_difference": 0.123, "mean_absolute_difference_as_percent_of_the_mean_size": 16.2, "mean_absolute_difference_in_changes_between_members_as_percent_of_their_mean_size": 2.1}}}, {"quantity": "the peak of the total cross section for ionisation by electrons, in Å²", "methods_and_checks": ["The binary-encounter-Bethe (BEB) model, on PySCF's Hartree–Fock orbitals with its threshold moved to DFT's ionisation energy, or on G₀W₀'s levels from ωB97X-D3(BJ). Both have core potentials beyond Ne. On 1 measured peak cross section of a transition metal's compound, BEB on Hartree–Fock's levels is off by 0.30 Å² (2.0%), but that is too few to judge."], "members": [{"member": "LaOF (X = F)", "BEB on Hartree–Fock's levels": 8.16, "BEB on G₀W₀'s levels": 9.54}, {"member": "LaOCl (X = Cl)", "BEB on Hartree–Fock's levels": 10.7, "BEB on G₀W₀'s levels": 12.2}, {"member": "LaOBr (X = Br)", "BEB on Hartree–Fock's levels": 11.5, "BEB on G₀W₀'s levels": 13.0}, {"member": "LaO(OH) (X = OH, hydroxo)", "BEB on Hartree–Fock's levels": 9.48, "BEB on G₀W₀'s levels": 11.0}], "agreement": {"BEB on G₀W₀'s levels against BEB on Hartree–Fock's levels": {"on_each_member's_sign": {"agree": 4, "disagree": 0}, "on_each_pair's_order": {"agree": 6, "disagree": 0}, "mean_difference": 1.47, "mean_absolute_difference_as_percent_of_the_mean_size": 14.8, "mean_absolute_difference_in_changes_between_members_as_percent_of_their_mean_size": 3.7}}}, {"quantity": "the mean static electronic polarisability, in Å³", "methods_and_checks": ["ωB97M-V without its VV10 term, in PySCF, with all electrons in x2c-TZVPPall and diffuse functions. The polarisability is the electronic part alone, from the dipole in small static fields. The check that follows covers only the members that are marked as within it. On 16 measured polarisabilities (of hydrides, halides, three metallocenes and OsO4), ωB97M-V is off by a mean of 0.31 Å³ (3.6%), which passes the limit of 6% that was set beforehand, as do its trends."], "members": [{"member": "LaOF (X = F)", "ωB97M-V": 5.93}, {"member": "LaOCl (X = Cl)", "ωB97M-V": 8.36}, {"member": "LaOBr (X = Br)", "ωB97M-V": 9.67}, {"member": "LaO(OH) (X = OH, hydroxo)", "ωB97M-V": 6.98}]}]}